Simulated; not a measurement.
{"formula": "ZrCuIn", "space_group": "Cmcm", "property": "orbital make-up of the electronic states", "method": {"name": "r²SCAN, with Löwdin's projections of the states", "program": "our DFT code", "known_error": "In our tests on 61 crystals, our DFT code and VASP agreed within 0.05 eV on a centre and 1 point on a share nine times in ten, but another choice of orbitals often changes a share by 10 to 60% of itself, and typically moves a centre by 0.1 eV, or by 0.3 for an early metal's d and 0.7 for a metal's p."}, "notes": ["Our DFT code projects the states on free atoms' orbitals, made orthogonal by Löwdin's method, and our own script averages over energy, so counts and shares are approximate.", "A shell's centre is the mean energy of the middle 80% of its filled states, over all its element's atoms, and its marks are the means around their 10% and 90% points. Its count includes its share of the bonds, so a formally empty shell has one too.", "Energies are from the Fermi level, and states are counted down to −12 eV, or −17 for Zr 4d, In 5s and In 5p. A shell may have gaps between its marks, so its centre is a mean and needn't be a level. Weight in a distant band can pull a mark far out, and the centre too.", "Densities of states are of both spins, and are converged to about 5%, except beside narrow peaks and in dips. Those at the Fermi level are averaged over about 0.1 eV, so beside a steep edge they take in its tail.", "The rest of the states lies in shells that aren't named, such as most elements' outer s, or in no orbital, as between the atoms. Most metals' empty p shells aren't projected on, so their neighbours' counts and shares take in part of that weight.", "These states are calculated without spin–orbit coupling, which would split In 5p."], "values": {"filled_shells": {"Zr 4d": {"electrons_per_atom": 3.3, "centre_eV": -2.19, "lower_mark_eV": -5.4, "upper_mark_eV": -0.5}, "Cu 3d": {"electrons_per_atom": 9.7, "centre_eV": -3.72, "lower_mark_eV": -4.4, "upper_mark_eV": -2.8}, "In 5s": {"electrons_per_atom": 1.1, "centre_eV": -6.6, "lower_mark_eV": -8.5, "upper_mark_eV": -2.8}, "In 5p": {"electrons_per_atom": 2.5, "centre_eV": -3.17, "lower_mark_eV": -6.4, "upper_mark_eV": -1.1}}, "states_at_the_fermi_level_per_eV_per_atom": 0.46, "mean_states_per_eV_per_atom_in_ranges_from_the_fermi_level": {"−1.5 to 0 eV": 0.5, "−0.3 to 0 eV": 0.32, "0 to 0.3 eV": 0.52, "0 to 1.5 eV": 0.53}, "shares_at_the_fermi_level_percent": {"Zr 4d": 73, "In 5p": 11, "Cu 3d": 6, "In 5s": 1, "the rest": 9}, "states_at_the_fermi_level_per_eV_per_atom_of_its_element": {"Zr 4d": 1.01, "Cu 3d": 0.084, "In 5s": 0.014, "In 5p": 0.16}}, "structure": {"cell": {"a": 4.426, "b": 11.167, "c": 4.427}, "sites": [["Zr", "4c", 0, 0.1054, 0.25], ["Cu", "4c", 0, 0.752, 0.25], ["In", "4c", 0, 0.4008, 0.25]], "relaxed_in": "r²SCAN", "starting_structure": "a calculated one from the Alexandria database"}, "ground_state": {"method": "r²SCAN", "program": "our DFT code", "energy_above_hull_meV_per_atom": 29, "magnetic_order": "none"}, "notes_on_the_results": {"notes": ["Within 1.5 eV of the Fermi level the density of states, per eV and atom and averaged over about 0.1 eV, is highest (0.75) at −1.45 eV. Within 1.5 eV of the Fermi level it is lowest (0.29) at −0.25 eV.", "The remaining notes are on the crystal's structure and ground state.", "Another structure of this formula, one built by analogy with a form of ZrAuIn, in space group F-43m, lies 23 meV per atom below the crystal."]}, "run_times": {"this_property": ["Our DFT code, r²SCAN single point with density of states (6 atoms, 648 k-points, 3,840-point k-mesh for the density of states): 19 s on 16 vCPUs (AMD EPYC)."]}}